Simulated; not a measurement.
{"formula": "Ba2Fe2O5", "space_group": "C2/c", "property": "effective masses", "method": {"name": "r²SCAN+U without spin–orbit coupling or phonons, as the bare bands' conductivity masses, averaged over each edge's carriers at 300 K", "program": "The DFT code and BoltzTraP2 26.3.1"}, "notes": ["A carrier's mass is the harmonic mean over directions.", "The distance to the next band is the least at one k-point, among the states within 0.1 eV of the edge.", "The moments are held in their order, which a real crystal may have lost at 300 K. Another order, even of nearly the same energy, can halve or double a heavy mass.", "These masses can depend strongly on the U, and with the same U two codes differed by a quarter in one of our tests. Real carriers in such a crystal may hop as small polarons, which are left out.", "Coordinates of k are in the reciprocal axes of the conventional cell.", "The remaining notes are on the crystal's structure and ground state.", "In our tests on oxides, the gap in r²SCAN with a U missed measured ones by 0.5 eV on average, and was about as often too wide as too narrow.", "r²SCAN+U can choose the wrong magnetic order, or give one to a crystal that really has none."], "caution": "Some of these results are doubtful; see the notes after them.", "structure": {"cell": {"a": 8.567, "b": 8.28, "c": 8.239, "beta": 91.08}, "sites": [["Ba", "8f", 0.2357, 0.4654, 0.7002], ["Fe", "8f", 0.0294, 0.2233, 0.975], ["O", "4a", 0, 0, 0], ["O", "4c", 0.25, 0.25, 0], ["O", "4e", 0, 0.7414, 0.25], ["O", "8f", 0.106, 0.347, 0.4147]], "relaxed_in": "r²SCAN+U (U = 2.5 eV on Fe)", "starting_structure": "a calculated one from the Open Quantum Materials Database"}, "values": {"electron_mass_mₑ": 29, "electron_masses_by_direction_mₑ": {"along b": 26, "at 12° from the normal to the bc plane": 28, "at 12° from c": 34}, "electron_density_of_states_mass_mₑ": 24, "effective_density_of_conduction_states_at_300_K_per_cm3": 3e+21, "conduction_bottom_at": "near k = (0, 0.83, 0)", "distance_to_the_next_conduction_band_of_its_spin_eV": 0.0, "hole_mass_mₑ": 5.8, "hole_masses_by_direction_mₑ": {"at 11° from the normal to the bc plane": 2.6, "at 11° from c": 10, "along b": 26}, "hole_density_of_states_mass_mₑ": 10, "effective_density_of_valence_states_at_300_K_per_cm3": 7.9e+20, "valence_top_at": "zone-boundary point k = (0.5, 0.5, −0.5)", "distance_to_the_next_valence_band_of_its_spin_eV": 0.03}, "ground_state": {"method": "r²SCAN+U", "program": "dft", "energy_above_hull_meV_per_atom": 21, "magnetic_order": "antiferromagnetic"}, "notes_on_the_results": {"notes": ["The remaining notes are on the crystal's structure and ground state.", "The crystal lies 21 meV per atom above another structure of this formula, one from the Materials Project in space group P2_1/c."], "on_the_method": {"known_error": "We have no test on magnets or on bands as narrow as its electrons' and holes', whose masses depend strongly on the functional and the U, and whose real carriers often hop as small polarons."}}, "run_times": {"this_property": ["r²SCAN+U single point with band energies, 5 runs (18 atoms, 150 k-points, spin-polarised): from 45 s (bands at 170 k-points) to 93 s (bands at 293 k-points) on 16 vCPUs, summing to 6.0 min.", "BoltzTraP2, band interpolation and Boltzmann transport (18 atoms, 26 bands, 480 irreducible k-points): 13 s on 4 vCPUs (AMD EPYC).", "Together these used 97 vCPU-minutes."]}}